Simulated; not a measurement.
{"formula": "LaCoSb2", "space_group": "P4/nmm", "property": "band gap", "method": {"name": "HSE06, without phonons or spin–orbit coupling", "program": "dft", "known_error": "In our tests HSE06 closed several narrow gaps, of up to 0.3 eV, and an optical one of 0.75 eV. A zero can also be false where the real crystal has a lower symmetry."}, "notes": ["The run keeps the crystal's symmetry, so it could miss a gap that needs orbitals or charges to order.", "The remaining notes are on the crystal's structure and ground state.", "r²SCAN puts the magnetic metals Cr, Fe and Co too low in energy beside many of their compounds, so one that has been made can seem unstable, most of all where that element is among its competing phases.", "r²SCAN can give a metal moments that are too large, or that the real one lacks, and can choose the wrong order."], "caution": "The crystal's structure or ground state is in some doubt; see the notes after the results.", "values": {"band_gap_eV": 0.0}, "structure": {"origin_choice": 2, "cell": {"a": 4.429, "c": 10.11}, "sites": [["La", "2c", 0.25, 0.25, 0.2398], ["Co", "2a", 0.75, 0.25, 0], ["Sb", "2b", 0.75, 0.25, 0.5], ["Sb", "2c", 0.25, 0.25, 0.8727]], "relaxed_in": "r²SCAN", "starting_structure": "a calculated one from the Materials Project"}, "ground_state": {"method": "r²SCAN", "program": "dft", "energy_above_hull_meV_per_atom": 85, "band_gap_eV": 0.0, "band_gap_with_spin_orbit_eV": 0.0, "magnetic_order": "antiferromagnetic"}, "notes_on_the_results": {"notes": ["The remaining notes are on the crystal's structure and ground state.", "In its magnetic order, a distortion strains the crystal by up to 0.3% and shifts atoms by up to 0.05 Å, which is averaged out in the structure that is given."]}, "run_times": {"this_property": ["HSE06 single point with band energies (32 atoms, 8 k-points, bands at 10 k-points, spin-polarised): 20 min on 32 vCPUs (AMD EPYC).", "HSE06 single point (32 atoms, 8 k-points, spin-polarised): 17 min on 32 vCPUs (AMD EPYC).", "Together these used 20 vCPU-hours."]}}